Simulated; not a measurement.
{"formula": "KLi2AsSe4", "space_group": "I-42m", "property": "point defect", "of": {"defect": "K vacancy"}, "method": {"name": "HSE06 supercell at one k-point, with the atoms held where r²SCAN+rVV10 left them after a search in PBEsol, and corrected for its size", "program": "VASP 6.6.1, with our DFT code for the band gap and the permittivities, and pydefect 0.10.1 for the correction", "known_error": "This sort of defect wasn't checked systematically, but donors' levels deeper than 0.1 eV were 0.3 eV from measured ones on average, and anion vacancies' 0.5 eV; it binds localised holes less deeply than our study in r²SCAN, by up to 2 eV in the widest gaps."}, "notes": ["Charges from +3 to −1 were calculated, in a supercell of 48 atoms whose images lie 10.9 Å apart. There, at one mean-value k-point, away from Γ, VASP relaxed 16 defect structures with PBEsol, and then, with r²SCAN+rVV10, the best at each charge that the defect held. A relaxation stops, often at its first step in the second functional, once it is predicted to gain under 4 meV more in the first or 8 meV in the second, and that gain is counted. One that runs out of steps may have up to 50 meV left. The size correction (after Kumagai and Oba) uses a static permittivity of 7.4 to 8.5 by axis.", "The remaining notes are on the crystal's structure and ground state.", "The gap in r²SCAN+rVV10 is typically 20 to 30% too narrow, by our tests."], "caution": "Some of these results are doubtful; see the notes after them.", "structure": {"cell": {"a": 6.912, "c": 8.443}, "sites": [["K", "2a", 0, 0, 0], ["Li", "4d", 0, 0.5, 0.25], ["As", "2b", 0, 0, 0.5], ["Se", "8i", 0.1954, 0.1954, 0.343]], "relaxed_in": "r²SCAN+rVV10", "starting_structure": "a calculated one from the Alexandria database"}, "values": {"host_band_gap_eV": 1.79, "stable_charges": null, "transition_levels": [{"charges": "+1/0", "above_valence_band_eV": null, "below_conduction_band_eV": null}, {"charges": "0/-1", "above_valence_band_eV": null, "below_conduction_band_eV": null}]}, "ground_state": {"method": "r²SCAN+rVV10", "program": "our DFT code", "energy_above_hull_meV_per_atom": 0, "magnetic_order": "none"}, "notes_on_the_results": {"notes": ["VASP then ran HSE06 on three of the defect's structures and on the perfect cell, with the atoms held. Those are the states that were stable in r²SCAN or might become so, and the hybrid hasn't tested any other charge. The valence-band top is the perfect cell's highest level, moved by r²SCAN's step from its k-point to the true top, and the gap of 1.8 eV is HSE06's by our DFT code.", "As the Fermi level rises through the gap, the defect's charge seems to go from +1 to 0, then −1. (+1/0) isn't settled: at a charge of 0, the study in r²SCAN, with self-interaction taken out, traps its hole, and the hybrid binds it less than that study does, and by under 0.6 eV if at all, on a structure from that study. The charge of +1 may not be stable at all, since the state at a charge of 0 may lie lower. (0/−1) isn't settled: at a charge of 0, the study in r²SCAN, with self-interaction taken out, traps its hole, and the hybrid binds it less than that study does, and by under 0.6 eV if at all, on a structure from that study. Whatever that state's energy, the charges +1 and −1 cross 0.34 eV above the valence-band top and 1.45 eV below the conduction-band bottom, so the acceptor level is at least that deep.", "Counting from the valence-band top, the study from r²SCAN+rVV10's energies, in the same gap, has (0/−1) at 0.66 eV. That study's energy at a charge of 0 isn't plain r²SCAN's, whose self-interaction tends to spread a carrier. The trapped hole's energy is taken from its orbital, as calculated in the same structure without that carrier.", "At a charge of −1, its 8 nearest Se (at first 3.26 to 3.47 Å away) move by up to 0.1 Å outwards and 0.2 Å inwards. At a charge of +1, its 8 nearest Se (at first 3.26 to 3.47 Å away) move by up to 0.1 Å outwards and 0.8 Å inwards, and two Se have formed a bond of 2.46 Å.", "With self-interaction taken out, the study in r²SCAN traps a hole 0.66 eV from the valence-band top, at a charge of 0. Methods can differ by half an eV or more on such a carrier, even on one structure.", "These further numbers aren't settled. A state at a charge of 0 isn't counted, since a carrier is bound less than in r²SCAN with its self-interaction taken out. If it is counted, then by HSE06's own states, at +1, 0 and −1, (+1/0) lies 0.33 eV above the valence-band top, and (0/−1) lies 0.35 eV above the valence-band top.", "No starting structure put a second hole into the first one's distortion, so a state with two may lie lower than any here, which would deepen its level or add one."]}, "run_times": {"this_property": ["Our DFT code, r²SCAN single point, 2 runs (8 atoms): 10 s (75 k-points) and 16 s (192 k-points) on 4 vCPUs (Intel Xeon).", "Our DFT code, r²SCAN single point with band energies, 3 runs (8 atoms): from 10 s (75 k-points, bands at 10 k-points) to 20 s (75 k-points, bands at 59 k-points) on 4 vCPUs (Intel Xeon), summing to 47 s.", "Our DFT code, HSE06 single point with band energies (8 atoms, 5×5×5 k-mesh, bands at 1 k-point): 72 s on 16 vCPUs (Intel Xeon).", "Our DFT code, r²SCAN DFPT Γ-point phonons, permittivity and Born charges with their ground state (8 atoms, 5×5×5 k-mesh, further k-points of its own for the field's response): 17 s on 16 vCPUs (AMD EPYC).", "pydefect, finite-size charge corrections, 26 runs: 2 to 3 s each on 4 vCPUs, summing to 53 s.", "Its runs, timed or not, include those on the perfect crystal, and the semilocal search for the defect's structures."]}}